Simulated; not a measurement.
{"formula": "LiZrNiAl", "space_group": "F-43m", "property": "refractive index and optical absorption", "method": {"name": "r²SCAN by independent particles, moved to HSE06's gap, without excitons, local fields, phonons or spin–orbit coupling", "program": "dft", "known_error": "In our tests on 54 crystals with direct gaps over 1.2 eV, it missed the refractive index measured below the gap by 3% on average, while Abbe numbers were about a quarter too high, and absorption near the edge was often only half the measured."}, "notes": ["The onsets share the error of HSE06's gap. In our tests on eight compounds of Cr, Fe, Co or Ni without moments, HSE06's gap was always wider than the measured one, by 0.5 to 2.3 eV, about as much as it lay above plain r²SCAN's.", "The remaining notes are on the crystal's structure and ground state.", "In an intermetallic compound, boride, carbide or silicide of a transition metal, the gap in r²SCAN can be too wide as well as too narrow."], "caution": "Some of these results are doubtful; see the notes after them.", "values": {"refractive_index_at_long_wavelengths": 4.57, "electronic_permittivity": 20.9, "refractive_index_at_589_nm": 4.08, "abbe_number": null, "onset_of_direct_absorption_at_1_per_μm_eV": 1.31, "onset_above_band_gap_eV": 0.22, "onset_of_direct_absorption_at_10_per_μm_eV": 1.49, "direct_absorption_at_589_nm_per_μm": 63, "efficiency_of_an_ideal_solar_cell_0.5_μm_thick_by_direct_absorption_percent": 26.0}, "structure": {"cell": {"a": 6.128}, "sites": [["Li", "4a", 0, 0, 0], ["Zr", "4c", 0.25, 0.25, 0.25], ["Ni", "4b", 0.5, 0.5, 0.5], ["Al", "4d", 0.75, 0.75, 0.75]], "relaxed_in": "r²SCAN", "starting_structure": "a calculated one from the Alexandria database"}, "ground_state": {"method": "r²SCAN", "program": "dft", "energy_above_hull_meV_per_atom": 0, "magnetic_order": "none"}, "notes_on_the_results": {"notes": ["Every transition is moved up by 0.22 eV, which makes the least direct gap 1.31 eV, as in HSE06. The band gap in HSE06 is 1.10 eV, and without phonons nothing is absorbed between the two.", "The transition across r²SCAN's least direct gap, at X, is weak: its Kane energy 2|p|²/m is 0.69 eV, as a mean over polarisations. That is summed over the 2 transitions within about 0.03 eV of the lowest. The first transition at that point whose mean Kane energy is 1 eV or more lies 1.24 eV higher.", "Up to 8 eV, the mean ε₂, smoothed by 0.1 eV, has peaks of 37 at 1.8 eV, 31 at 3.0 eV and 15 at 4.8 eV.", "Light of 589 nm lies above the direct gap, so the index there is the real part of a complex one, which we haven't tested and which can change fast with the wavelength. The index doesn't rise from 656 nm to 486, where it is 5.17 and 4.24, so it has no Abbe number.", "Sunlight (AM1.5G) offers 44.3 mA/cm² above the band gap of 1.10 eV, of which a film 500 nm thick on a mirror, with no reflection at its front, absorbs 35.4 by direct transitions. With only the radiative loss of a perfect absorber with that gap, a film's efficiency would be 26.0%.", "Spin–orbit coupling, which is left out, narrows the band gap by 0.05 eV, and may move the onsets by as much."]}, "run_times": {"this_property": ["HSE06 single point with band energies (4 atoms, 7×7×7 k-mesh, bands at 5 k-points): 10 s on 16 vCPUs (AMD EPYC).", "r²SCAN single point with independent-particle optics (4 atoms, 8×8×8 k-mesh, 42 bands, k·p interpolation between the k-points): 15 s on 4 vCPUs (Intel Xeon).", "r²SCAN single point with independent-particle optics (4 atoms, 8×8×8 k-mesh, 1 k-point for the optics, 17 empty bands): 7 s on 4 vCPUs (Intel Xeon).", "Together these used 4.1 vCPU-minutes."]}}